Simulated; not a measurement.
{"formula": "Ba6RuAg", "space_group": "P-31c", "property": "orbital make-up of the electronic states", "method": {"name": "r²SCAN, with Löwdin's projections of the states", "program": "our DFT code", "known_error": "In our tests on 61 crystals, our DFT code and VASP agreed within 0.05 eV on a centre and 1 point on a share nine times in ten, but another choice of orbitals often changes a share by 10 to 60% of itself, and typically moves a centre by 0.1 eV, or by 0.3 for an early metal's d and 0.7 for a metal's p."}, "notes": ["Our DFT code projects the states on free atoms' orbitals, made orthogonal by Löwdin's method, and our own script averages over energy, so counts and shares are approximate.", "The remaining notes are on the crystal's structure and ground state.", "r²SCAN can give a metal moments that are too large, or that the real one lacks, and can choose the wrong order."], "caution": "Some of these results are doubtful; see the notes after them.", "values": {"filled_shells": null, "shares_at_the_fermi_level_percent": null}, "structure": {"cell": {"a": 7.817, "c": 15.313}, "sites": [["Ba", "12i", 0.0033, 0.3152, 0.6156], ["Ru", "2b", 0, 0, 0], ["Ag", "2c", "1/3", "2/3", 0.25]], "relaxed_in": "r²SCAN", "starting_structure": "a calculated one from the Alexandria database"}, "ground_state": {"method": "r²SCAN", "program": "our DFT code", "energy_above_hull_meV_per_atom": 84, "magnetic_order": "ferromagnetic"}, "notes_on_the_results": {"notes": ["A run for this analysis departs from the ground state's: a moment differs by 0.29 μB. So one of the two isn't converged, or they are in different states. For that reason its figures, which follow, don't count as the crystal's values. Filled states per atom, of the shells that this analysis covers, with their centre, and in brackets their mean energies around the 10% and the 90% mark: Ba 5p, 6.0 electrons at −14.27 eV (−14.48 to −14.11); Ru 4d, 8.4 electrons at −1.23 eV (−1.45 to −0.79); Ag 4d, 9.9 electrons at −4.98 eV (−5.01 to −4.93). Energies are from the Fermi level, and states are counted down to −12 eV, or −17 for Ba 5p. A shell may have gaps between its marks, and a little weight in a distant band can pull either one far out.", "A run for this analysis departs from the ground state's: a moment differs by 0.29 μB. So one of the two isn't converged, or they are in different states. For that reason its figures, which follow, don't count as the crystal's values. States at the Fermi level, per eV and per atom of each element: Ba 5d 0.634, Ru 4d 0.195 and Ag 4d 0.014. So the states there are 71% Ba 5d, 4% Ru 4d and 25% in other orbitals. The d shell of Ba is wide enough to take in part of its neighbours' states, so its share can be too high. All the states, of both spins, per eV and atom: 0.670 at the Fermi level. Below it they average 0.798 over 0.3 eV and 1.431 over 1.5 eV, and above it 0.849 and 1.379. Within 1.5 eV of the Fermi level, and averaged over about 0.1 eV, that density is highest (3.71) at −1.40 eV, and stays above half of that from −1.53 to −1.27 eV, which reaches beyond those 1.5 eV. It is lowest (0.67) at the Fermi level."]}, "run_times": {"this_property": ["Our DFT code, r²SCAN single point with density of states, 8 runs (16 atoms, 500-point k-mesh for the density of states, spin-polarised): from 4.0 min to 7.8 min (both of those: 108 k-points) on 16 vCPUs (Intel Xeon), summing to 43 min.", "Of these, the runs added for the analysis of the shells (methods run: r²SCAN) used 5.2 vCPU-hours.", "Of these, the runs added for the analysis of the Fermi level (methods run: r²SCAN) used 6.3 vCPU-hours.", "A calculation may also rest on runs that weren't added for it."]}}